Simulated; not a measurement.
{"formula": "Y4N2Te3", "space_group": "P2_1/c", "property": "electric field gradients and quadrupole couplings", "method": {"name": "r²SCAN+rVV10", "program": "dft", "known_error": "In our tests on 74 crystals, 83 quadrupole couplings of various elements lay typically 10% from the measured ones, and within 25% four times in five, though small ones can be far off."}, "notes": ["The gradients are for atoms at rest. Vzz is the tensor's principal value of largest size. A coupling is the size of eQVzz/h, for the isotope's tabulated quadrupole moment Q (Stone, IAEA, INDC(NDS)-0833, 2021). A site's number counts its element's sites in the structure's order.", "Spin–orbit coupling is left out, which can move the gradients at and beside Te. In our tests it moved some heavy elements' by next to nothing, and Bi's in Bi₂Se₃ by over half.", "The remaining notes are on the crystal's structure and ground state.", "The gap in r²SCAN+rVV10 is typically 20 to 30% too narrow, by our tests."], "caution": "Some of these results are doubtful; see the notes after them.", "structure": {"cell": {"a": 7.21, "b": 11.697, "c": 13.016, "beta": 122.13}, "sites": [["Y", "4e", 0.0608, 0.1586, 0.3876], ["Y", "4e", 0.1348, 0.105, 0.1653], ["Y", "4e", 0.2263, 0.6389, 0.8595], ["Y", "4e", 0.2952, 0.0834, 0.814], ["N", "4e", 0.0195, 0.0122, 0.2698], ["N", "4e", 0.0853, 0.2392, 0.7457], ["Te", "4e", 0.2218, 0.6519, 0.6018], ["Te", "4e", 0.3539, 0.5182, 0.103], ["Te", "4e", 0.4445, 0.1632, 0.0716]], "relaxed_in": "r²SCAN+rVV10", "starting_structure": "a guess, made by putting other elements into another crystal's structure, and relaxing or resizing it with learned potentials"}, "values": {"sites": {"Y1": {"Vzz_1e21_V_per_m2": 12.2, "asymmetry": 0.62}, "Y2": {"Vzz_1e21_V_per_m2": 13.3, "asymmetry": 0.51}, "Y3": {"Vzz_1e21_V_per_m2": 13.8, "asymmetry": 0.55}, "Y4": {"Vzz_1e21_V_per_m2": 10.9, "asymmetry": 0.62}, "N1": {"Vzz_1e21_V_per_m2": -1.53, "asymmetry": 0.08, "Vzz_axis": "at 37° to its shortest bond (to Y)", "isotope": "14N", "quadrupole_coupling_size_MHz": 0.756, "highest_NQR_line_MHz": 0.582}, "N2": {"Vzz_1e21_V_per_m2": -1.67, "asymmetry": 0.42, "Vzz_axis": "at 27° to its shortest bond (to Y)", "isotope": "14N", "quadrupole_coupling_size_MHz": 0.824, "highest_NQR_line_MHz": 0.704}, "Te1": {"Vzz_1e21_V_per_m2": 8.42, "asymmetry": 0.85}, "Te2": {"Vzz_1e21_V_per_m2": 5.73, "asymmetry": 0.66}, "Te3": {"Vzz_1e21_V_per_m2": 6.43, "asymmetry": 0.45}}}, "ground_state": {"method": "r²SCAN+rVV10", "program": "dft", "energy_above_hull_meV_per_atom": 1, "magnetic_order": "none"}, "notes_on_the_results": {"notes": ["By Löwdin's projections, N1's p orbital along the axis of Vzz holds 1.42 electrons, and the two across it 1.41 each on average; N2's p orbital along the axis of Vzz holds 1.42 electrons, and the two across it 1.41 each on average. These counts move charge from anions to cations, so they compare only between sites with like neighbours, and to about 0.03 electron. In our tests an imbalance of under 0.2 electron followed the gradient poorly.", "Where the asymmetry is near 1, Vzz's sign and axis say little."]}, "run_times": {"this_property": ["r²SCAN+rVV10 single point with electric field gradients (36 atoms, 54 k-points): 41 s on 16 vCPUs (AMD EPYC).", "r²SCAN+rVV10 single point (36 atoms, 54 k-points): 56 s on 16 vCPUs (AMD EPYC).", "Together these used 26 vCPU-minutes."]}}